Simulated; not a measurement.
{"formula": "Tl2Cu(SO4)2·6H2O", "space_group": "P2_1/c", "property": "effective masses", "method": {"name": "r²SCAN without spin–orbit coupling or phonons, as the bare bands' conductivity masses, averaged over each edge's carriers at 300 K", "program": "The DFT code and BoltzTraP2 26.3.1"}, "notes": ["A carrier's mass is the harmonic mean over directions.", "The distance to the next band is the least at one k-point, among the states within 0.1 eV of the edge.", "A density-of-states mass is that of one band with both spins which would hold as many carriers.", "The moments are held in their order, which a real crystal may have lost at 300 K. Another order, even of nearly the same energy, can halve or double a heavy mass.", "Values are capped at 50 mₑ. A heavier mass is only rough, and the interpolation's noise can make it far too light.", "Coordinates of k are in the reciprocal axes of the conventional cell.", "The remaining notes are on the crystal's structure and ground state.", "r²SCAN can choose the wrong magnetic order, or give one to a crystal that really has none."], "caution": "Some of these results are doubtful; see the notes after them.", "structure": {"cell": {"a": 6.195, "b": 12.273, "c": 9.219, "beta": 105.22}, "sites": [["Tl", "4e", 0.3468, 0.1473, 0.6224], ["Cu", "2a", 0, 0, 0], ["H", "4e", 0.001, 0.6935, 0.672], ["H", "4e", 0.0749, 0.6026, 0.793], ["H", "4e", 0.0839, 0.122, 0.2324], ["H", "4e", 0.3102, 0.6411, 0.5334], ["H", "4e", 0.3151, 0.09, 0.1975], ["H", "4e", 0.3277, 0.5599, 0.4046], ["S", "4e", 0.2711, 0.6356, 0.1098], ["O", "4e", 0.0323, 0.1189, 0.8035], ["O", "4e", 0.0513, 0.6666, 0.1346], ["O", "4e", 0.1574, 0.1095, 0.1514], ["O", "4e", 0.2389, 0.569, 0.9724], ["O", "4e", 0.2882, 0.5642, 0.5014], ["O", "4e", 0.3993, 0.5693, 0.2401], ["O", "4e", 0.4015, 0.735, 0.0988]], "relaxed_in": "r²SCAN", "starting_structure": "a measured one from the Crystallography Open Database"}, "values": {"electron_mass_mₑ": "over 50", "electron_masses_by_direction_mₑ": {"at 2° from a": "over 50", "along b": "over 50", "at 2° from the normal to the ab plane": "over 50"}, "electron_density_of_states_mass_mₑ": 15, "effective_density_of_conduction_states_at_300_K_per_cm3": 1.4e+21, "conduction_bottom_at": "Γ", "distance_to_the_next_conduction_band_of_its_spin_eV": 0.0, "distance_to_the_conduction_bottom_of_the_other_spin_eV": 2.79, "hole_mass_mₑ": "over 50", "hole_masses_by_direction_mₑ": {"at 14° from c": "over 50", "along b": "over 50", "at 14° from the normal to the bc plane": "over 50"}, "hole_density_of_states_mass_mₑ": 17, "effective_density_of_valence_states_at_300_K_per_cm3": 1.8e+21, "valence_top_at": "Γ", "distance_to_the_next_valence_band_of_its_spin_eV": 0.0, "distance_to_the_valence_top_of_the_other_spin_eV": 0.62}, "ground_state": {"method": "r²SCAN", "program": "dft", "energy_above_hull_meV_per_atom": 0, "magnetic_order": "ferromagnetic", "kind_of_order_is_decided_in_this_method": false}, "notes_on_the_results": {"notes": ["Electrons, whose edge lies at Γ: 51 mₑ at 2° from a, 640 along b and 1000 at 2° from the normal to the ab plane, with a harmonic mean of 130. Their density-of-states mass, that of one band with both spins which would hold as many carriers as all their valleys do, is 14.9 mₑ. At the edge's own wavevector, the next band of its spin lies 0.01 eV higher. Among the states within 0.1 eV of the edge, that vertical distance falls to zero. The other spin's edge lies about 2.79 eV higher.", "Holes, whose edge lies at Γ: 110 mₑ at 14° from c, 260 along b and 740 at 14° from the normal to the bc plane, with a harmonic mean of 210. Their density-of-states mass, that of one band with both spins which would hold as many carriers as all their valleys do, is 17.1 mₑ. At the edge's own wavevector, the next band of its spin lies 0.03 eV lower. Among the states within 0.1 eV of the edge, that vertical distance falls to zero. The other spin's edge lies about 0.62 eV lower.", "HSE06 puts the valence top near k = (0.17, 0, 0.33), so the holes' masses may differ from these.", "The gap of these bands, 1.55 eV, is well under HSE06's, 4.33, but HSE06 can overstate the gaps of such compounds, so either may be the nearer.", "A check of the slopes at some points suggests that the interpolation makes the holes about 8% too heavy.", "The remaining notes are on the crystal's structure and ground state.", "The magnetic order is undecided, since the lowest states are too close to rank with confidence.", "Without a U, the gap in r²SCAN of a compound with moments on an open d shell can be several times too narrow."], "on_the_method": {"known_error": "We have no test on magnets or on bands as narrow as its electrons' and holes', whose masses depend strongly on the functional, and whose real carriers often hop as small polarons."}}, "run_times": {"this_property": ["r²SCAN single point with band energies, 5 runs (62 atoms, 60 k-points, spin-polarised): from 32 s (bands at 1 k-point) to 4.0 min (bands at 320 k-points) on 16 vCPUs, summing to 9.1 min.", "BoltzTraP2, band interpolation and Boltzmann transport (62 atoms, 4 bands, 32 irreducible k-points): 2 s on 4 vCPUs (AMD EPYC).", "Together these used 2.4 vCPU-hours."]}}